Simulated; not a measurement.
{"formula": "GeO", "space_group": "Pca2_1", "property": "point defect", "of": {"defect": "Cl on O's site"}, "method": {"name": "HSE06 supercell at one k-point, with the atoms held where r²SCAN+rVV10 left them after a search in PBEsol, and corrected for its size", "program": "VASP 6.6.1, with our DFT code for the band gap and the permittivities, and pydefect 0.10.1 for the correction"}, "notes": ["Charges from +1 to −1 were calculated, in a supercell of 64 atoms whose images lie 10.5 Å apart. There, at one mean-value k-point, away from Γ, VASP relaxed twelve defect structures with PBEsol, and then, with r²SCAN+rVV10, the best at each charge that the defect held. A relaxation stops, often at its first step in the second functional, once it is predicted to gain under 4 meV more in the first or 8 meV in the second, and that gain is counted. One that runs out of steps may have up to 50 meV left. The size correction (after Kumagai and Oba) uses a static permittivity of 8.1 to 11.7 by axis.", "Only the nearest neighbours are listed, so longer bonds may be left out.", "The remaining notes are on the crystal's structure and ground state.", "The gap in r²SCAN+rVV10 is typically 20 to 30% too narrow, by our tests."], "caution": "Some of these results are doubtful; see the notes after them.", "structure": {"cell": {"a": 5.054, "b": 5.268, "c": 4.739}, "sites": [["Ge", "4a", 0.0372, 0.22, 0], ["O", "4a", 0.1232, 0.0951, 0.369]], "relaxed_in": "r²SCAN+rVV10", "starting_structure": "a guess, made by putting other elements into another crystal's structure, and relaxing or resizing it with learned potentials"}, "values": {"host_band_gap_eV": 2.71, "stable_charges": [1, -1], "further_charges_may_be_stable": true, "transition_levels": [{"charges": "+1/-1", "above_valence_band_eV": 1.73, "below_conduction_band_eV": 0.98}]}, "ground_state": {"method": "r²SCAN+rVV10", "program": "our DFT code", "energy_above_hull_meV_per_atom": 170, "magnetic_order": "none"}, "notes_on_the_results": {"notes": ["VASP then ran HSE06 on four of the defect's structures and on the perfect cell, with the atoms held. Those are the states that were stable in r²SCAN or might become so, and the hybrid hasn't tested any other charge. The valence-band top is the perfect cell's highest level, moved by r²SCAN's step from its k-point to the true top, and the gap of 2.7 eV is HSE06's by our DFT code.", "As the Fermi level rises through the gap, the defect's charge goes from +1 to −1. (+1/−1) lies 1.73 eV above the valence-band top and 0.98 eV below the conduction-band bottom. It takes more than one electron at once, but there the charge 0 lies 0.05 eV higher, so near that a negative U isn't shown.", "Counting from the valence-band top, the study from r²SCAN+rVV10's energies, in the same gap, has (+1/−1) at 1.61 eV.", "At a charge of +1, it has 4 Ge at 2.48 to 2.97 Å and 3 O at 2.86 to 2.95 Å, where O had 4 Ge at 1.92 to 3.09 Å and 3 O at 2.70 Å, and lies 0.6 Å off the site. At a charge of −1, it has 2 Ge at 2.38 to 2.44 Å and 1 O at 2.87 Å, where O had 3 Ge at 1.92 to 1.95 Å and 1 O at 2.72 Å (of which 1 Ge is now 3.31 Å away), and lies 0.4 Å off the site, and one Ge atom has moved 1.3 Å away from the defect's site.", "HSE06 often makes so wide a gap too narrow, by a few tenths of an eV or, in the widest, by over 2 eV, so levels may lie further from one edge or both than is given, and one just inside the true gap may be missed."], "on_the_method": {"known_error": "Twenty donors' levels were 0.13 eV from measured ones on average, but the eight deeper than 0.1 eV were 0.3 off and the worst 1.2."}}, "run_times": {"this_property": ["Our DFT code, r²SCAN single point, 2 runs (8 atoms): 8 s (96 k-points) and 16 s (300 k-points) on 4 vCPUs (AMD EPYC).", "Our DFT code, r²SCAN single point with band energies, 2 runs (8 atoms, 96 k-points): 10 s (bands at 21 k-points) and 19 s (bands at 114 k-points) on 4 vCPUs (AMD EPYC).", "Our DFT code, HSE06 single point with band energies (8 atoms, 5×5×5 k-mesh, bands at 2 k-points): 34 s on 16 vCPUs (AMD EPYC).", "Our DFT code, r²SCAN single point with band energies (8 atoms, 192 k-points, bands at 4 k-points): 9 s on 4 vCPUs (AMD EPYC).", "Our DFT code, r²SCAN DFPT Γ-point phonons, permittivity and Born charges with their ground state (8 atoms, 108 k-points, further k-points of its own for the field's response): 20 s on 16 vCPUs (AMD EPYC).", "pydefect, finite-size charge corrections, 18 runs: 2 to 4 s each on 4 vCPUs (AMD EPYC), summing to 45 s.", "Its runs, timed or not, include those on the perfect crystal, and the semilocal search for the defect's structures."]}}